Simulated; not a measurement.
{"formula": "Ag2InGaTe2Se2", "space_group": "C2", "property": "electronic permittivity and Born charges", "method": {"name": "HSE06 perturbation theory, with the ions held, on the structure from r²SCAN+rVV10", "program": "dft", "known_error": "In our tests of HSE06 on 19 crystals without moments, the electronic permittivity was typically 2% from the measured one, and at worst 35% too low."}, "notes": ["Those differ slightly, which adds to the error of any difference between the runs, and can by itself fail a check.", "The structure's stability wasn't tested in HSE06.", "The values leave out spin–orbit coupling.", "The remaining notes are on the crystal's structure and ground state.", "r²SCAN+rVV10 puts Cu's and Ag's filled d levels too high, so such a compound's gap is typically 0.6 to 1.1 eV too narrow, and can close.", "With spin–orbit coupling a gap in r²SCAN+rVV10 is usually too narrow, so it needn't be nearer the real one than the gap without."], "caution": "Some of these results are doubtful; see the notes after them.", "structure": {"cell": {"a": 8.83, "b": 11.851, "c": 6.151, "beta": 134.28}, "sites": [["Ag", "2a", 0, 0, 0], ["Ag", "2b", 0, 0.7795, 0.5], ["In", "2a", 0, 0.5123, 0], ["Ga", "2b", 0, 0.2735, 0.5], ["Te", "4c", 0.2356, 0.1477, 0.4864], ["Se", "4c", 0.225, 0.3864, 0.9617]], "relaxed_in": "r²SCAN+rVV10", "starting_structure": "a calculated one from the Materials Project"}, "values": {"electronic_permittivity": null, "refractive_index": null, "principal_refractive_indices": null, "birefringence": null, "reflectance_below_the_gap": null, "electronic_polarisability_Å3_per_formula_unit": null, "electronic_permittivity_tensor": null, "born_charges_e": null}, "ground_state": {"method": "r²SCAN+rVV10", "program": "dft", "energy_above_hull_meV_per_atom": 24, "magnetic_order": "none"}, "notes_on_the_results": {"notes": ["The numbers that follow are only as calculated, and are too unsure to count as results. The response to a field didn't converge with the k-points of our usual mesh, and no finer one was run.", "Electronic permittivity ε∞, with the ions held: 7.26 along b, and from 7.30 to 7.32 in the plane of a and c, with a mean of 7.29. Well below the gap and above the vibrations, the mean gives a refractive index of 2.700, and the birefringence is 0.011.", "Born charges in e, as means over directions: Ag1 +1.18, Ag2 +1.18 (principal values +0.95, +1.15 and +1.46), In +2.86, Ga +2.66, Te −1.72 (principal values −2.41, −1.46 and −1.30), Se −2.21 (principal values −2.99, −2.07 and −1.57).", "Where the gap without exact exchange is narrow or closed, as it is here, HSE06's electronic permittivity can be far off."]}, "run_times": {"this_property": ["HSE06 single point (8 atoms, 32 k-points): 28 s on 16 vCPUs (AMD EPYC).", "HSE06 DFPT permittivity and Born charges with their ground state (8 atoms, 32 k-points): 16 min on 16 vCPUs (AMD EPYC).", "r²SCAN DFPT permittivity and Born charges with their ground state (8 atoms, 32 k-points): 83 s on 16 vCPUs (AMD EPYC).", "r²SCAN DFPT permittivity and Born charges with their ground state (8 atoms, 180 k-points, further k-points of its own for the field's response): 3.7 min on 16 vCPUs (AMD EPYC).", "Together these used 5.7 vCPU-hours."]}}